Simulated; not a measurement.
{"formula": "Rb3V2Br9", "space_group": "P6_3/mmc", "property": "surface energy and band edges", "of": {"face": "(1 0 -1 0)", "termination": "half a plane of Rb, with Br at 0.09 Å beneath it as cut"}, "method": {"name": "r²SCAN+U+rVV10 (U = 1 eV on V) on a slab", "program": "dft"}, "notes": ["The cut leaves half of one plane on each side, and a face that ends in a whole plane can have very different values.", "The cut breaks 14.8 Rb–Br (3.68 to 3.94 Å) bonds per nm², for the two new faces together.", "In the slab, the orbitals that have a U started from the crystal's own filling. The free atoms were slightly shaken. The outer ions' other fillings weren't searched, and one may lie lower.", "The slab is bare and stoichiometric. A learned potential (PET-OMat) chose its cut and starting positions, from which r²SCAN+U+rVV10 relaxed it.", "The remaining notes are on the crystal's structure and ground state.", "In our tests on five chlorides and bromides, the gap in r²SCAN with a U was up to 1.5 eV too narrow.", "r²SCAN+U+rVV10 can choose the wrong magnetic order, or give one to a crystal that really has none."], "caution": "Some of these results are doubtful; see the notes after them.", "structure": {"cell": {"a": 7.358, "c": 18.409}, "sites": [["Rb", "2b", 0, 0, 0.25], ["Rb", "4f", "1/3", "2/3", 0.0733], ["V", "4f", "1/3", "2/3", 0.6572], ["Br", "6h", 0.5072, 0.0144, 0.25], ["Br", "12k", 0.1688, 0.3376, 0.5874]], "relaxed_in": "r²SCAN+U+rVV10 (U = 1 eV on V)", "starting_structure": "a calculated one from the Materials Project", "slab": {"atoms": 56, "thickness_A": 12.7, "surface_cell": {"a": 7.36, "b": 18.41, "gamma": 90.0}}}, "values": {"surface_energy_J_per_m2": null, "ionisation_energy_eV": null, "electron_affinity_eV": null}, "ground_state": {"method": "r²SCAN+U+rVV10", "program": "dft", "energy_above_hull_meV_per_atom": 0, "magnetic_order": "ferromagnetic", "kind_of_order_is_decided_in_this_method": false}, "notes_on_the_results": {"notes": ["The slab, or the cell that it's set against, may not have kept the crystal's state of spins and orbitals. So its figures are unreliable, and none is given as a value.", "The remaining notes are on the crystal's structure and ground state.", "The magnetic order is undecided, since the lowest states are too close to rank with confidence.", "The gap depends on the order: in r²SCAN+U+rVV10 and on the same k-points, another state, with opposed spins and no net moment, has a gap that is 0.22 eV wider."], "on_the_method": {"known_error": "None applies, since it gives no value."}}, "run_times": {"this_property": ["The learned potential PET-OMat, first guess at the structure, which DFT may not use (28 atoms): 11 s on 4 vCPUs (AMD EPYC).", "The learned potential PET-OMat, screening and relaxations of candidate slabs, 4 runs: from 48 s (at most 96 atoms, 1 face) to 9.7 min (at most 200 atoms, 8 faces) on 16 vCPUs, summing to 17 min.", "r²SCAN+U+rVV10 relaxation in a fixed cell, 10 runs (spin-polarised): from 85 s (28 atoms, 32 k-points, 5 steps) to 21 min (56 atoms, 6 k-points, cell with vacuum, 5 steps) on 16 vCPUs, summing to 76 min.", "r²SCAN+U+rVV10 single point, 12 runs (spin-polarised): from 21 s (28 atoms, 32 k-points) to 12 min (84 atoms, 8 k-points, cell with vacuum) on 16 vCPUs, summing to 38 min.", "r²SCAN+U+rVV10 single point with band energies, 5 runs (spin-polarised): from 21 s (28 atoms, 18 k-points, bands at 1 k-point) to 21 min (84 atoms, 8 k-points, bands at 11 k-points, cell with vacuum) on 16 vCPUs, summing to 33 min.", "HSE06 single point with band energies (28 atoms, 18 k-points, bands at 2 k-points, spin-polarised): 2.0 min on 32 vCPUs (Intel Xeon).", "HSE06 single point (28 atoms, 9 k-points, spin-polarised, cell with vacuum): 2.5 h on 16 vCPUs (Intel Xeon).", "HSE06 single point (56 atoms, 3 k-points, spin-polarised, cell with vacuum): 4.5 h on 32 vCPUs (Intel Xeon).", "HSE06 single point, with its SCF unconverged (56 atoms, 3 k-points, spin-polarised, cell with vacuum): 20 min on 32 vCPUs (Intel Xeon).", "Together these used 240 vCPU-hours.", "These runs were for 4 cuts of its faces together."]}}